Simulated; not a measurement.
{"formula": "Rb2SnBr6", "space_group": "Fm-3m", "property": "relaxed structure and ground state", "method": {"name": "r²SCAN0", "program": "dft", "in_general": "The crystal is relaxed with density functional theory in a plane-wave PAW code, using r²SCAN0, a hybrid of r²SCAN with a quarter of exact exchange, with spin. DFT starts from a learned potential's guess (PET-MAD or PET-OMat) where that lies near the starting structure, and from the starting structure too where the guess goes far. A few collinear magnetic orders are tried wherever a moment survives, and the relaxation keeps the starting symmetry unless such an order lowers it. All this is at 0 K, for perfectly ordered crystals, without zero-point energy, spin–orbit coupling, a Hubbard U or long-range dispersion forces. Here r²SCAN relaxes each crystal first and searches its magnetic orders. r²SCAN0 then relaxes it again on a coarser k-mesh, and its energy is corrected to the usual mesh by the change that r²SCAN shows between the two. In HSE06, where we tested it, that leaves an error of about 2 meV per atom in an insulator, and up to 20 in a metal. Where both functionals give a crystal no moments and a gap of over 0.15 eV, and r²SCAN shows that the coarser mesh displaces its structure, that is corrected in the same way.", "caveats": ["r²SCAN0 is meant for wide gaps. In our tests, those that it put under 5 eV were 0.8 eV too wide on average."]}, "structure": {"cell": {"a": 10.729}, "sites": [["Rb", "8c", 0.25, 0.25, 0.25], ["Sn", "4a", 0, 0, 0], ["Br", "24e", 0.2423, 0, 0]], "relaxed_in": "r²SCAN0", "starting_structure": "a calculated one from the Materials Project", "before_relaxation": {"space_group": "Fm-3m", "cell": {"a": 10.782}, "sites": [["Rb", "8c", 0.25, 0.25, 0.25], ["Sn", "4a", 0, 0, 0], ["Br", "24e", 0.2432, 0, 0]]}}, "values": {"volume_Å3_per_atom": 34.3, "density_g_per_cm3": 4.14, "formation_energy_eV_per_atom": -1.442, "band_gap_eV": 3.44, "least_direct_gap_eV": 3.44, "magnetic_order": "none"}, "notes_on_the_results": {"notes": ["Relaxed Rb₂SnBr₆: space group Fm-3m, 9 atoms in the primitive cell, 34.30 Å³ per atom, 4.14 g/cm³", "Neighbours: Rb has 12 Br at 3.79 Å [RbBr₁₂ cuboctahedron]. Sn has 6 Br at 2.60 Å [SnBr₆ octahedron]. Br has 1 Sn at 2.60 Å and 4 Rb at 3.79 Å.", "Formation energy: −1.442 eV per atom, from bcc Rb (space group Im-3m), grey Sn (space group Fd-3m) and solid Br₂ (space group Cmce).", "Magnetism: no moments.", "r²SCAN had relaxed the crystal to 34.62 Å³ per atom.", "Band gap (r²SCAN0): 3.44 eV, direct, at Γ. On this structure r²SCAN's gap is 1.83 eV, and direct. r²SCAN0 is meant for wide gaps. In our tests, those that it put under 5 eV were 0.8 eV too wide on average."]}, "run_times": {"this_calculation": ["r²SCAN single point, 4 runs (9 atoms): from 4 s (16 k-points) to 16 s (3×3×3 k-mesh, spin-polarised) on 4 vCPUs, summing to 39 s.", "r²SCAN relaxation (9 atoms, 3×3×3 k-mesh, 5 steps): 4 s on 4 vCPUs (Intel Xeon 6975P-C).", "r²SCAN0 relaxation (9 atoms, 16 k-points, 4 steps): 18 s on 16 vCPUs (AMD EPYC).", "r²SCAN single point with band energies, 2 runs (9 atoms, 3×3×3 k-mesh): 5 s (bands at 20 k-points) and 9 s (bands at 2 k-points) on 4 vCPUs (AMD EPYC).", "r²SCAN0 single point (9 atoms, 3×3×3 k-mesh): 6 s on 16 vCPUs (AMD EPYC).", "Together these used 10 vCPU-minutes."]}}